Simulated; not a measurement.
{"step": "CH3CH2I* → C2H5* + I*", "covered_by": "hfac*, 2 in the cell, or 1.3 a nm²", "abbreviations": {"hfac": "hexafluoroacetylacetonate, C5HO2F6"}, "face": "Rh(111)", "about": "Part of a network of reactions for the thermal atomic layer deposition of Rh on itself. The slab was cut from the crystal at rev-vdW-DF2's lattice (a = 3.811 Å), and is 6.6 Å thick, with its lowest 50% of atoms held. In rev-vdW-DF2's tests of this slab with Cl, CO and an adatom, a finer k-mesh than the energies' moved an energy of adsorption by up to 0.01 eV (0.6%), a wider cell (where the site was the same) by 0.04 eV (2.1%), and more held layers by 0.06 eV (3.0%), where the percentages are of those energies' mean size. The clean slab has no moment in rev-vdW-DF2, but r²SCAN+rVV10 has a magnetic state that is 3 meV an atom lower, which isn't used.", "method": "Plane-wave PAW DFT in our DFT code. rev-vdW-DF2 made the structures and vibrations, from starts that learned potentials proposed, and r²SCAN+rVV10, optB88-vdW and RPBE are single points on those structures. optB88-vdW is close kin to rev-vdW-DF2, so their agreement shows little. RPBE has no dispersion, so it binds large fragments too weakly, to the slab and to each other. A star marks what is adsorbed. Energies are electronic, with no zero-point energy unless they say so. PET-MAD ran with D3 dispersion. The slab is Rh100, with its lowest 50 atoms held, in a cell of 1.57 nm² by 25 Å, with a dipole correction. Its k-mesh is 2×2 shifted for structures and 3×3 for energies, which are extrapolated from a Gaussian smearing of 0.2 eV. Each energy had a search for lower electronic states. rev-vdW-DF2's also tested for a magnet, and the other methods have spin only where it found one. In a bond or a structure the slab's atoms are marked (s) and the layer's (l), and z is from the slab's highest atom under the layer alone. Atoms count as bonded within 1.22 times the sum of their covalent radii plus 0.1 Å, and hollows of different stacking aren't told apart. Wavenumbers are with the slab held still, so by the reduced mass the stretch of a bond to one of its atoms is too low, by up to about half where that atom is much the lighter. The layer is held still too, so the stretch of a heavy atom's bond to one of its light atoms can be several times too low. The layer's copies are spectators, and whatever the equation names is added to them. Every structure has that same count, which stay whole on the slab but are arranged anew, and its energy is taken against the layer alone, as its own search arranged it, which needn't be the lowest way. What is added can squeeze the spectators into the rest of a small cell, which can cost more than on a wide face at this coverage. Only a metal atom that is added, bare or in a complex, may bond to spectators, and not if one of its ligands is their like. Any other bond to one counts as another species, and so as another step. Whether such a layer would form, or last at a process's temperature, isn't tested here. Each reactant and product is at its lowest found, in a cell of its own with the whole layer.", "the_layer_alone_in_rev-vdW-DF2": {"copies_by_their_bonds": {"C to 1 Rh (×3); O to 1 Rh; O to 2 Rh": 2}}, "search": "The learned potential PET-MAD began 18 scans and 40 guesses with the bonds half made, tried tops in 112 further arrangements of the spectators, and refined the lowest. DFT tried 3 of its lowest paths, and a lower one may exist. Moves between sites, of the spectators too, are taken to be faster than the step.", "known_errors": ["Against 15 barriers of small molecules on Ru, Rh, Ir and NiAl, derived from measurements (three are those of functionals that match molecular beams, one of them RPBE), the mean absolute error was 0.41 eV (46% of the mean size) in rev-vdW-DF2, 0.50 (55%) in r²SCAN+rVV10, 0.35 (39%) in optB88-vdW and 0.16 (18%) in RPBE. On average rev-vdW-DF2 put the 7 from the gas 0.56 eV (77%) too low, the 5 splittings on the surface 0.29 eV (31%) too low and the 3 recombinations 0.28 eV (22%) too high. In rev-vdW-DF2, 29 differences between them of over 0.2 eV (0.87 on average) were 58% off, and 86% had the right sign. So rev-vdW-DF2 missed our pass mark (0.2 eV and 25%, with differences under 50% off and 85% right in sign). RPBE met it. Trends between faces are barely tested. No measured case had a halogen, a precursor or a large ligand, or was on Mo or a silicide.", "That check is of clean faces. Among spectators only two values were checked, water's binding among O on Ru and CO's barrier to burning among O on Rh (with 0.44 of a layer, against the measured 0.5), and the mean absolute error was 0.18 eV (20% of the mean size) in rev-vdW-DF2, 0.33 (37%) in r²SCAN+rVV10, 0.18 (21%) in optB88-vdW and 0.27 (30%) in RPBE. These are too few for a pass.", "A lower arrangement may exist. A fragment that is no step's reactant has seldom had such a start.", "Of 161 random states and tops on covered faces, a search twice as long from another seed found one lower by over 0.1 eV for 29 (18%), by 1.12 eV at most, and only a higher one for 25. It found one for 1 of the 2 that had none.", "In 14 random cases with no spin in the narrower cells, VASP's r²SCAN+rVV10 gave the saddles' heights over their two ends within 0.008 eV of this program's on average (1.0% of their mean size), and 0.04 eV at worst."], "outcome": "The top is a saddle that was converged on DFT's forces, with a negative curvature along its mode. DFT relaxations from its two sides gave the structures before and after it. Those could stop at 0.05 eV/Å, so either may be a shelf and no true minimum.", "top_above_the_reactants_eV": {"covered": {"rev-vdW-DF2": 0.29, "r²SCAN+rVV10": 0.33, "optB88-vdW": 0.32, "RPBE": 0.29, "range": "0.04 eV, 13% of their mean size (0.04 eV without RPBE)"}, "clean": {"rev-vdW-DF2": 0.39, "r²SCAN+rVV10": 0.39, "optB88-vdW": 0.4, "RPBE": 0.54}}, "top_above_the_free_molecule_eV": {"covered": {"rev-vdW-DF2": -1.31, "r²SCAN+rVV10": -1.49, "optB88-vdW": -1.35, "RPBE": -0.1, "range": "1.39 eV, 131% of their mean size (0.18 eV without RPBE)", "signs": "agree"}, "clean": {"rev-vdW-DF2": -0.95, "r²SCAN+rVV10": -1.18, "optB88-vdW": -0.92, "RPBE": 0.22}}, "top_above_the_products_eV": {"covered": {"rev-vdW-DF2": 1.51, "r²SCAN+rVV10": 1.73, "optB88-vdW": 1.51, "RPBE": 1.27, "range": "0.46 eV, 31% of their mean size (0.22 eV without RPBE)"}, "clean": {"rev-vdW-DF2": 1.6, "r²SCAN+rVV10": 1.79, "optB88-vdW": 1.61, "RPBE": 1.55}}, "reaction_energy_eV": {"covered": {"rev-vdW-DF2": -1.21, "r²SCAN+rVV10": -1.4, "optB88-vdW": -1.2, "RPBE": -0.98, "range": "0.42 eV, 35% of their mean size (0.20 eV without RPBE)", "signs": "agree"}, "clean": {"rev-vdW-DF2": -1.21, "r²SCAN+rVV10": -1.4, "optB88-vdW": -1.21, "RPBE": -1.01}}, "rise_of_the_top_from_the_clean_face_eV": {"rev-vdW-DF2": -0.36, "r²SCAN+rVV10": -0.31, "optB88-vdW": -0.42, "RPBE": -0.32, "range": "0.11 eV, 31% of their mean size (0.11 eV without RPBE)", "signs": "agree"}, "rates": {"about": "By transition-state theory, at kT/h over the highest in free energy of the top and the two sides, with no tunnelling, diffusion or count of equivalent paths. Where two fragments meet, a constant is per site, and is to be multiplied by both coverages. The adsorbate's atoms vibrate harmonically on a rigid slab, with imaginary modes and those under 50 cm⁻¹ raised to that, which understates the entropy of what is loosely bound. They leave out the layer's own vibrations and the entropy of its arrangements.", "°C": [200, 300, 400], "forward": {"rev-vdW-DF2_zero_point_change_to_the_top_eV": -0.11, "rev-vdW-DF2_prefactor_over_the_top_at_300_°C_per_s": "5.3e+12", "log10_rate_constant_per_s": {"rev-vdW-DF2": [10.7, 11.1, 11.4], "r²SCAN+rVV10": [10.3, 10.8, 11.1], "optB88-vdW": [10.5, 10.9, 11.2], "RPBE": [10.8, 11.2, 11.4], "range": [0.5, 0.4, 0.3], "range_without_RPBE": [0.4, 0.3, 0.3]}}, "backward": {"rev-vdW-DF2_zero_point_change_to_the_top_eV": -0.08, "rev-vdW-DF2_prefactor_over_the_top_at_300_°C_per_s": "8.5e+12", "log10_rate_constant_per_s": {"rev-vdW-DF2": [-2.3, 0.4, 2.3], "r²SCAN+rVV10": [-4.7, -1.6, 0.6], "optB88-vdW": [-2.4, 0.3, 2.2], "RPBE": [0.3, 2.5, 4.1], "range": [5.0, 4.1, 3.5], "range_without_RPBE": [2.4, 2.0, 1.7]}}, "from_the_gas": {"about": "Of an ideal gas that is trapped at every collision, and then either leaves or takes this step, on 15 sites a nm². It assumes a free way to where the path begins, which may be a ready hole in the layer, so the real chance may be orders of magnitude lower.", "collisions_per_site_and_s_at_10_Pa": [6500.0, 5900.0, 5400.0], "log10_chance_per_collision_if_the_way_in_is_free": {"rev-vdW-DF2": [0.0, 0.0, 0.0], "r²SCAN+rVV10": [0.0, 0.0, 0.0], "optB88-vdW": [0.0, 0.0, 0.0], "RPBE": [-2.0, -2.2, -2.2], "range": [2.0, 2.2, 2.2], "range_without_RPBE": [0.0, 0.0, 0.0]}}}, "in_rev-vdW-DF2": {"apart": {"CH3CH2I*": "I to 2 Rh", "C2H5*": "C to 1 Rh", "I*": "I to 3 Rh"}, "along_the_path": {"before": {"eV_against_the_top_on_the_structures_mesh": -0.3, "parting_C5–I8_Å": 2.27, "bonded": "I to 3 Rh"}, "top": {"eV_against_the_top_on_the_structures_mesh": 0.0, "parting_C5–I8_Å": 2.83, "bonded": "H to 1 Rh; I to 3 Rh"}, "after": {"eV_against_the_top_on_the_structures_mesh": -0.47, "parting_C5–I8_Å": 3.66, "bonded": "H to 3 Rh; I to 3 Rh"}}, "at_the_top": {"bonds_to_the_slab_Å": {"H4–Rh(s)": [1.96], "I8–Rh(s)": [2.64, 2.65, 2.81]}, "own_bonds_Å": {"C1–H2": 1.1, "C1–H3": 1.1, "C1–H4": 1.2, "C1–C5": 1.44, "C5–H6": 1.09, "C5–H7": 1.09}, "bader_charge_e": 0.29, "bader_charges_e": {"C1": -0.02, "H2": 0.08, "H3": 0.07, "H4": 0.03, "C5": -0.07, "H6": 0.06, "H7": 0.06, "I8": 0.09}, "work_function_eV": {"the_layer_alone": 5.93, "with_it": 5.4}, "wavenumbers_cm-1": "87i 34 52 77 81 127 154 242 278 568 772 846 928 1053 1130 1167 1290 1404 1451 1864 2976 3052 3054 3152", "to_the_nearest_spectators_Å": ["H2–O(l) 2.60", "I8–F(l) 3.27"], "structure_Å": "C1 0.00 0.00 2.85; H2 1.07 0.16 3.05; H3 -0.28 -1.06 2.88; H4 -0.05 0.23 1.67; C5 -0.89 0.86 3.57; H6 -0.51 1.74 4.09; H7 -1.88 0.50 3.88; I8 -2.22 2.77 1.97; Rh(s) 0.45 -0.10 -0.20; Rh(s) -3.62 2.21 -0.19; Rh(s) -0.85 2.23 -0.22; Rh(s) -2.24 4.58 -0.19; O(l) 3.25 -0.52 1.81; F(l) 0.30 4.72 2.73"}}, "notes": ["Some of the clean face's values are from a cell of another width.", "Past the top further bonds part, to give C2H4* + H* + I*, so the path doesn't end at the equation's products."], "doubts": ["The barrier to getting through the layer from the gas has no estimate here, and may be what limits this step."], "run_times": ["a search for a fragment's layers with the learned potential PET-MAD (184 atoms): 4,902 s on 16 vCPUs (AMD EPYC).", "anneals by molecular dynamics, and relaxations with a learned potential, and not DFT (128 atoms): 99 s on one shared H100.", "relaxations with a learned potential, and not DFT (128 atoms): 2 s on one shared H100.", "rev-vdW-DF2 relaxation of a slab in our DFT code, 4 runs (128 atoms): 282 to 428 s each on 16 vCPUs (AMD EPYC).", "rev-vdW-DF2 single point on a slab in our DFT code, with a search for lower electronic states, 4 runs (128 to 136 atoms): 104 to 2,801 s each on 16 vCPUs (AMD EPYC, Intel Xeon).", "a search for a fragment's poses with the learned potential PET-MAD (108 atoms): 525 s on 16 vCPUs (Intel Xeon).", "a search for a step's saddles with the learned potential PET-MAD, 2 runs (108 to 136 atoms): 1,770 to 2,613 s each on 16 vCPUs (AMD EPYC).", "a search for a fragment's poses among spectators with the learned potential PET-MAD (136 atoms): 811 s on 16 vCPUs (Intel Xeon).", "rev-vdW-DF2 search for a saddle and its ends in our DFT code, with the learned potential PET-MAD choosing the steps (136 atoms): 7,503 s on 16 vCPUs (Intel Xeon).", "r²SCAN+rVV10 single point on a slab in our DFT code, with a search for lower electronic states, 2 runs (128 to 136 atoms): 704 to 762 s each on 16 vCPUs (Intel Xeon).", "optB88-vdW single point on a slab in our DFT code, with a search for lower electronic states, 2 runs (128 to 136 atoms): 165 to 548 s each on 16 vCPUs (AMD EPYC, Intel Xeon).", "RPBE single point on a slab in our DFT code, with a search for lower electronic states, 2 runs (128 to 136 atoms): 91 to 345 s each on 16 vCPUs (AMD EPYC, Intel Xeon).", "rev-vdW-DF2 force constants of an adsorbate by finite differences in our DFT code, 2 runs (136 atoms): 915 to 3,326 s each on 16 vCPUs (AMD EPYC, Intel Xeon)."]}